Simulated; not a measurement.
{"formula": "Ca2CoSn8", "space_group": "P4/mmm", "property": "orbital make-up of the electronic states", "method": {"name": "r²SCAN, with Löwdin's projections of the states", "program": "our DFT code", "known_error": "In our tests on 61 crystals, our DFT code and VASP agreed within 0.05 eV on a centre and 1 point on a share nine times in ten, but another choice of orbitals often changes a share by 10 to 60% of itself, and typically moves a centre by 0.1 eV, or by 0.3 for an early metal's d and 0.7 for a metal's p."}, "notes": ["Our DFT code projects the states on free atoms' orbitals, made orthogonal by Löwdin's method, and our own script averages over energy, so counts and shares are approximate.", "A shell's centre is the mean energy of the middle 80% of its filled states, over all its element's atoms, and its marks are the means around their 10% and 90% points. Its count includes its share of the bonds, so a formally empty shell has one too.", "Energies are from the Fermi level, and states are counted down to −12 eV, or −17 for Sn 5s and Sn 5p. A shell may have gaps between its marks, so its centre is a mean and needn't be a level. Weight in a distant band can pull a mark far out, and the centre too.", "Densities of states are of both spins, and are converged to about 5%, except beside narrow peaks and in dips. Those at the Fermi level are averaged over about 0.1 eV, so beside a steep edge they take in its tail.", "The rest of the states lies in shells that aren't named, such as most elements' outer s, or in no orbital, as between the atoms. Most metals' empty p shells aren't projected on, so their neighbours' counts and shares take in part of that weight.", "The empty d shell of Ca is projected on for the shares, and not for the counts.", "The d shell of Ca is wide enough to take in part of the neighbours' states, so its weight at the Fermi level can be too high.", "These states are calculated without spin–orbit coupling, which would split Sn 5p.", "The remaining notes are on the crystal's structure and ground state.", "r²SCAN puts the magnetic metals Cr, Fe and Co too low in energy beside many of their compounds, so one that has been made can seem unstable, most of all where that element is among its competing phases. r²SCAN puts grey tin, the reference for Sn, about 0.1 eV per atom too far below white tin, the metal (against the real difference in Mehl et al., arXiv:2010.07168). So a metal's formation energy can be about 0.1 eV too high for each Sn atom, as our fit to measured intermetallics also finds, with a wide scatter. That changes its energy above the hull only where elemental Sn is a competing phase."], "caution": "The crystal's structure or ground state is in some doubt; see the notes after the results.", "values": {"filled_shells": {"Co 3d": {"electrons_per_atom": 8.0, "centre_eV": -1.66, "lower_mark_eV": -3.1, "upper_mark_eV": -0.6}, "Sn 5s": {"electrons_per_atom": 1.6, "centre_eV": -7.09, "lower_mark_eV": -10.0, "upper_mark_eV": -2.1}, "Sn 5p": {"electrons_per_atom": 2.7, "centre_eV": -3.21, "lower_mark_eV": -7.9, "upper_mark_eV": -0.7}}, "states_at_the_fermi_level_per_eV_per_atom": 0.32, "mean_states_per_eV_per_atom_in_ranges_from_the_fermi_level": {"−1.5 to 0 eV": 0.61, "−0.3 to 0 eV": 0.39, "0 to 0.3 eV": 0.35, "0 to 1.5 eV": 0.48}, "shares_at_the_fermi_level_percent": {"Sn 5p": 55, "Co 3d": 18, "Sn 5s": 13, "Ca 3d": 11, "the rest": 4}, "states_at_the_fermi_level_per_eV_per_atom_of_its_element": {"Ca 3d": 0.19, "Co 3d": 0.63, "Sn 5s": 0.056, "Sn 5p": 0.24}}, "structure": {"cell": {"a": 4.629, "c": 12.587}, "sites": [["Ca", "2g", 0, 0, 0.3036], ["Co", "1a", 0, 0, 0], ["Sn", "2e", 0, 0.5, 0.5], ["Sn", "2h", 0.5, 0.5, 0.3066], ["Sn", "4i", 0, 0.5, 0.1166]], "relaxed_in": "r²SCAN", "starting_structure": "a calculated one from the Alexandria database"}, "ground_state": {"method": "r²SCAN", "program": "our DFT code", "energy_above_hull_meV_per_atom": 94, "magnetic_order": "antiferromagnetic", "kind_of_order_is_decided_in_this_method": false}, "notes_on_the_results": {"notes": ["Within 1.5 eV of the Fermi level the density of states, per eV and atom and averaged over about 0.1 eV, is highest (0.81) at −1.25 eV. Within 1.5 eV of the Fermi level it is lowest (0.32) at the Fermi level.", "The remaining notes are on the crystal's structure and ground state.", "The magnetic order is undecided, since the lowest states are too close to rank with confidence. Only some starts reach its moments, and DFT often gives such a metal moments that the real one lacks, so this one's may not be real."]}, "run_times": {"this_property": ["Our DFT code, r²SCAN single point with density of states, 4 runs (22 atoms, 588-point k-mesh for the density of states, spin-polarised): from 85 s (192 k-points) to 2.0 min (432 k-points) on 16 vCPUs (AMD EPYC), summing to 6.8 min.", "Of these, the runs added for the analysis of the shells (methods run: r²SCAN) used 53 vCPU-minutes.", "Of these, the runs added for the analysis of the Fermi level (methods run: r²SCAN) used 56 vCPU-minutes.", "A calculation may also rest on runs that weren't added for it."]}}